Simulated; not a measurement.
{"formula": "Ba3Zn5In2O11", "space_group": "F-43m", "property": "dielectric response", "method": {"name": "r²SCAN perturbation theory, at 0 K", "program": "dft", "known_error": "In our tests against measurements, in r²SCAN, electronic permittivities of main-group and closed-shell compounds were typically 4% too high (65 crystals), and static ones under 20 were 4% off (85, mostly measured at room temperature)."}, "notes": ["The indices and the reflectance, at normal incidence, hold well below the gap and above the vibrations, and the polarisability is by Clausius and Mossotti's relation.", "Tensors have x along a and y in the plane of a and b, and a Born tensor is that of the atom at its site's listed position, with a row for each direction of the field. An element's sites are numbered in the structure's order.", "The listed frequencies are harmonic, at Γ and transverse, with each degenerate set given once. Stability away from Γ wasn't calculated.", "The static permittivity is for a cell that keeps its shape, so it leaves out any part from a piezoelectric strain.", "The remaining notes are on the crystal's structure and ground state.", "The gap of an oxide of Zn, Cd, In or tetravalent Sn in r²SCAN is often half the real one."], "structure": {"cell": {"a": 13.357}, "sites": [["Ba", "24f", 0.2061, 0, 0], ["Zn", "16e", 0.4169, 0.4169, 0.4169], ["Zn", "24g", 0.0818, 0.25, 0.25], ["In", "16e", 0.6651, 0.6651, 0.6651], ["O", "4a", 0, 0, 0], ["O", "4b", 0.5, 0.5, 0.5], ["O", "16e", 0.1584, 0.1584, 0.1584], ["O", "16e", 0.8315, 0.8315, 0.8315], ["O", "48h", 0.1656, 0.1656, 0.5024]], "relaxed_in": "r²SCAN", "starting_structure": "a measured one from the Crystallography Open Database"}, "values": {"static_permittivity": 14.6, "electronic_permittivity": 4.15, "ionic_permittivity": 10.5, "refractive_index": 2.04, "principal_refractive_indices": [2.037, 2.037, 2.037], "birefringence": 0.0, "reflectance_below_the_gap": 0.117, "electronic_polarisability_Å3_per_formula_unit": 36.4, "static_permittivity_tensor": [[14.6, 0, 0], [0, 14.6, 0], [0, 0, 14.6]], "electronic_permittivity_tensor": [[4.15, 0, 0], [0, 4.15, 0], [0, 0, 4.15]], "born_charges_e": [{"site": "Ba", "mean": 2.73, "tensor": [[2.86, 0, 0], [0, 2.67, 0.06], [0, 0.06, 2.67]]}, {"site": "Zn1", "mean": 1.94}, {"site": "Zn2", "mean": 2.03, "tensor": [[2.05, 0, 0], [0, 2.01, -0.09], [0, -0.09, 2.01]]}, {"site": "In", "mean": 3.21, "tensor": [[3.21, 0.21, 0.21], [0.21, 3.21, 0.21], [0.21, 0.21, 3.21]]}, {"site": "O1", "mean": -2.65}, {"site": "O2", "mean": -2.09}, {"site": "O3", "mean": -2.2, "tensor": [[-2.2, 0.18, 0.18], [0.18, -2.2, 0.18], [0.18, 0.18, -2.2]]}, {"site": "O4", "mean": -2.21}, {"site": "O5", "mean": -2.23, "tensor": [[-2.1, -0.06, -0.02], [-0.06, -2.1, -0.02], [0, 0, -2.5]]}], "infrared_active_frequencies_cm-1": [86, 96, 99, 108, 123, 152, 170, 197, 232, 238, 270, 314, 346, 403, 422, 486, 540, 566, 570, 595], "permittivity_that_each_adds": [2.04, 0.0, 0.43, 0.76, 0.16, 0.4, 0.56, 0.01, 0.93, 2.08, 0.09, 0.01, 2.04, 0.01, 0.6, 0.31, 0.04, 0.0, 0.03, 0.0], "other_optical_frequencies_cm-1": [37, 61, 82, 103, 111, 126, 135, 155, 155, 178, 194, 199, 206, 219, 231, 237, 261, 278, 333, 346, 355, 416, 425, 426, 481, 506, 514, 560, 591, 614], "highest_polar_longitudinal_frequency_cm-1": 596}, "ground_state": {"method": "r²SCAN", "program": "dft", "energy_above_hull_meV_per_atom": 0, "magnetic_order": "none"}, "notes_on_the_results": {"notes": ["Of the 10.5 that the ions add to the mean permittivity, 2.08 comes from the vibration at 238 cm⁻¹ (kinetic energy 82% O and 13% Zn), 2.04 from that at 346 cm⁻¹ (75% O and 15% In) and 2.04 from that at 86 cm⁻¹ (54% Ba and 37% Zn). The polar vibrations' mean frequency, weighted by what each adds and taken over inverse squares, is 143 cm⁻¹.", "The lowest optical vibration's kinetic energy is 72% Ba and 18% In, and the highest one's 96% O."]}, "run_times": {"this_property": ["r²SCAN DFPT Γ-point phonons, permittivity and Born charges with their ground state (42 atoms, 3×3×3 k-mesh, further k-points of its own for the field's response): 3.5 min on 16 vCPUs (AMD EPYC)."]}}